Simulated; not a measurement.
{"material": "ZrC on Si(110)", "family": "metallic compounds on silicon and germanium", "design": {"semiconductor": "Si", "face": "(110)", "contact": "ZrC"}, "name": "ZrC on Si(110)", "semiconductor": "Si", "semiconductor_face": "(110)", "contact": "ZrC", "contact_structure": "rock salt", "contact_space_group": "Fm-3m", "spin": "none, so any magnetic order is left out", "terminating_element": null, "segregated_element": null, "method": "Periodic cells of alternating semiconductor and contact, each with two interfaces and its own orientation of the contact, which takes the strain. The learned potential PET-MAD chose each cell's endings and arrangement. Our DFT code then relaxed all but the semiconductor's middle in r²SCAN (PAW, 480 eV). A barrier joins r²SCAN's Fermi level to the bulk's HSE06 band edges through the electrostatic potential in that middle, with spin–orbit coupling in the valence edge. It and the interface energy are means of the cell's two interfaces. The interface energy is against the bulk semiconductor and the strained contact, whose strain energy is the learned potential's, at the chemical potentials given, which are in the middle of any range that is left free, and against the pure element for any added atoms. That with no reservoir has each cell at the potentials that favour it least, of those that the two crystals allow. A relaxation has settled once its forces are under 0.12 eV/Å and the next step promises under 0.03 eV, or once they are under 0.35 eV/Å and two steps have gained under 0.03 eV.", "check_against_measurements": {"summary": "This method failed its comparison with measurements on such contacts. Against published barriers of 12 compound contacts on Si and Ge, half of them sputtered nitrides and most with one reading, it was 0.30 eV off (root mean square). The difference between two contacts was 0.36 eV off, which is worse than the 0.26 eV of predicting none, and had the right sign in only 7 of 18 pairs that differ by 0.2 eV or more. Three of the nitrides, including the worst miss, had an amorphous layer at the interface, which the calculation lacks, but it fails without them too. SiGe and interface energies are unchecked. So these values are this method's, and aren't known to be a real contact's.", "properties": {}}, "notes": ["with one cell, the barrier is that of the arrangement found, and another search could give a different one", "every interface is clean and at 0 K; the search lets the outer 3 to 4 Å of each crystal mix, which for a reactive metal can take up most or all of the contact, as that may be only 11 Å thick", "the search is short and can miss the lowest arrangement, and the barriers have no image lowering or band bending", "the k-mesh is shifted to leave out the zone's centre, so states at a band's very edge aren't sampled; a negative barrier means that the Fermi level lies in the band, and its size is rough", "VASP supplied the band edges' small steps from the k-mesh to the true extrema, and the spin–orbit shift"], "electron_barrier_eV": 0.52, "hole_barrier_eV": 0.6, "hse06_band_gap_eV": 1.12, "interface_energy_J_per_m2": 1.07, "interface_energy_with_no_reservoir_J_per_m2": 1.75, "values_are": "means over the cells", "cells_without_a_result": 0, "barrier_standard_error_eV": 0.19, "barrier_standard_error_is": "from the difference between a cell's two interfaces", "chemical_potentials_against_the_elements_eV": {"Si": 0.0, "Zr": -1.07, "C": -1.07}, "cells": [{"contact_face": "(110)", "contact_strains_percent": [-0.0, -0.0], "area_angstrom2": 62.8, "formula": "C28Si73Zr33", "electron_barrier_eV": 0.52, "hole_barrier_eV": 0.6, "interface_energy_J_per_m2": 1.07, "rough_electron_barriers_at_the_semiconductors_upper_and_lower_faces_from_the_field_in_its_middle_eV": [0.71, 0.33], "k_mesh": [4, 4, 1], "largest_force_eV_per_angstrom": 0.112, "relaxation_settled": true, "thickest_mixed_layer_angstrom": 1.2, "contact_atoms": 61, "contact_atoms_over_3.6_angstrom_from_the_semiconductors": 33, "structure_from_the_learned_potential": {"lattice_angstrom": [[3.846, 5.44, 0.0], [-7.693, 5.44, 0.0], [-1.907, -2.702, 36.691]], "species": ["Zr", "Zr", "Zr", "Zr", "C", "C", "C", "C", "Zr", "Zr", "Zr", "C", "Zr", "Si", "Si", "Si", "Zr", "Si", "Si", "Si", "Si", "Si", "Si", "Si", "Si", "Si", "Si", "Si", "Si", "Si", "Si", "Si", "Si", "Si", "Si", "Si", "Si", "Si", "Si", "Si", "Si", "Si", "Si", "Si", "Si", "Si", "Si", "Si", "Si", "Si", "Si", "Si", "Si", "Si", "Si", "Si", "Si", "Si", "Si", "Si", "Si", "Si", "Si", "Si", "Si", "Si", "Si", "Si", "Si", "Si", "Si", "Si", "Si", "Si", "Si", "Si", "Si", "Si", "Si", "Si", "Si", "Si", "Si", "Si", "Si", "Si", "Si", "C", "Zr", "Zr", "C", "C", "Zr", "Zr", "C", "C", "C", "C", "Zr", "Zr", "Zr", "Zr", "Zr", "Zr", "Zr", "Zr", "C", "C", "C", "C", "Zr", "Zr", "Zr", "Zr", "C", "C", "C", "C", "Zr", "Zr", "Zr", "Zr", "C", "C", "C", "C", "Zr", "Zr", "Zr", "Zr", "C", "C", "C", "C"], "cartesian_positions_angstrom": [[-3.864, 4.591, -14.212], [-1.931, 7.323, -14.182], [0.006, 1.907, -14.164], [1.87, 4.529, -14.134], [-1.946, 3.233, -14.014], [-5.792, 5.942, -14.008], [-3.869, 8.675, -13.957], [-0.003, 5.942, -13.942], [-4.876, 7.28, -12.464], [-0.93, 4.552, -12.44], [-2.977, 10.111, -12.41], [0.977, 3.268, -12.39], [1.032, 7.302, -12.406], [-1.579, 7.924, -11.494], [-3.954, 4.344, -11.476], [-0.008, 1.935, -11.408], [1.692, 3.976, -10.382], [-0.128, 5.646, -9.761], [-1.825, 1.396, -9.714], [-5.788, 6.764, -9.646], [-3.774, 10.744, -9.641], [-3.835, 5.473, -9.47], [-2.009, 6.903, -9.444], [0.016, 4.122, -7.803], [-1.887, 2.713, -7.757], [1.901, 2.714, -7.699], [-3.863, 9.5, -7.651], [-3.819, 4.056, -7.629], [-1.923, 8.214, -7.562], [-1.905, 6.777, -5.73], [-5.784, 6.782, -5.773], [-1.918, 1.387, -5.796], [-3.835, 5.446, -5.75], [-0.03, 0.012, -5.759], [0.029, 5.432, -5.81], [-3.846, 4.08, -3.846], [-3.846, 9.519, -3.846], [0.0, 4.08, -3.846], [-1.923, 8.159, -3.846], [1.923, 2.72, -3.846], [-1.923, 2.72, -3.846], [-1.923, 6.8, -1.923], [-5.77, 6.8, -1.923], [-1.923, 1.36, -1.923], [-3.846, 5.44, -1.923], [0.0, 0.0, -1.923], [0.0, 5.44, -1.923], [-3.846, 4.08, 0.0], [-3.846, 9.519, 0.0], [0.0, 4.08, 0.0], [-1.923, 8.159, 0.0], [1.923, 2.72, 0.0], [-1.923, 2.72, 0.0], [-1.923, 6.8, 1.923], [-5.77, 6.8, 1.923], [-1.923, 1.36, 1.923], [-3.846, 5.44, 1.923], [0.0, 0.0, 1.923], [0.0, 5.44, 1.923], [-3.846, 4.08, 3.846], [-3.846, 9.519, 3.846], [0.0, 4.08, 3.846], [-1.923, 8.159, 3.846], [1.923, 2.72, 3.846], [-1.923, 2.72, 3.846], [-1.94, 6.818, 5.789], [-5.738, 6.804, 5.76], [-1.946, 1.333, 5.772], [-3.832, 5.415, 5.798], [0.011, 0.032, 5.758], [-0.037, 5.43, 5.758], [-0.056, 3.999, 7.625], [1.956, 2.808, 7.624], [-1.932, 8.173, 7.727], [-3.808, 9.58, 7.692], [-3.85, 4.052, 7.74], [-1.97, 2.646, 7.729], [-5.639, 6.819, 9.421], [-0.148, 5.381, 9.462], [-1.962, 6.87, 9.673], [-7.607, 5.521, 9.627], [1.834, 6.684, 9.666], [-3.792, 5.356, 9.711], [-2.81, 9.926, 11.532], [-4.775, 7.232, 11.57], [-0.772, 4.597, 11.592], [0.962, 7.477, 11.706], [-3.918, 8.681, 12.505], [-3.894, 4.639, 12.559], [-1.902, 7.313, 12.584], [-5.84, 5.962, 12.589], [0.049, 6.004, 12.597], [0.021, 1.879, 12.68], [1.902, 4.634, 12.724], [-2.89, 5.957, 14.194], [0.957, 3.246, 14.223], [2.889, 5.975, 14.227], [-0.97, 8.688, 14.207], [-2.88, 10.041, 14.374], [-4.803, 7.314, 14.382], [-0.948, 4.68, 14.387], [0.916, 7.287, 14.412], [1.932, 4.598, 15.99], [-1.945, 7.34, 15.955], [-0.015, 1.9, 15.971], [-3.842, 4.6, 15.936], [-5.775, 5.96, 15.946], [-1.923, 3.257, 15.934], [-3.853, 8.681, 15.952], [-0.014, 5.961, 15.941], [-4.812, 7.321, 17.647], [-0.972, 4.607, 17.65], [-2.886, 10.048, 17.644], [0.959, 7.334, 17.653], [-0.965, 8.682, 17.615], [2.878, 5.966, 17.618], [-2.887, 5.966, 17.617], [0.959, 3.25, 17.62], [-3.849, 4.61, 19.265], [0.001, 1.893, 19.279], [-1.929, 7.323, 19.258], [1.918, 4.606, 19.276], [-0.003, 5.968, 19.311], [-3.848, 8.683, 19.312], [-1.928, 3.246, 19.308], [-5.772, 5.963, 19.31], [0.954, 7.327, 20.958], [-2.884, 10.046, 20.948], [-0.944, 4.593, 20.974], [-4.83, 7.342, 20.97], [0.954, 3.239, 20.983], [-2.893, 5.957, 21.004], [2.891, 5.975, 20.986], [-0.961, 8.69, 20.995]]}, "structure_relaxed_in_r2scan": {"lattice_angstrom": [[3.846, 5.44, 0.0], [-7.693, 5.44, 0.0], [-2.022, -2.787, 36.701]], "species": ["Zr", "Zr", "Zr", "Zr", "C", "C", "C", "C", "Zr", "Zr", "Zr", "C", "Zr", "Si", "Si", "Si", "Zr", "Si", "Si", "Si", "Si", "Si", "Si", "Si", "Si", "Si", "Si", "Si", "Si", "Si", "Si", "Si", "Si", "Si", "Si", "Si", "Si", "Si", "Si", "Si", "Si", "Si", "Si", "Si", "Si", "Si", "Si", "Si", "Si", "Si", "Si", "Si", "Si", "Si", "Si", "Si", "Si", "Si", "Si", "Si", "Si", "Si", "Si", "Si", "Si", "Si", "Si", "Si", "Si", "Si", "Si", "Si", "Si", "Si", "Si", "Si", "Si", "Si", "Si", "Si", "Si", "Si", "Si", "Si", "Si", "Si", "Si", "C", "Zr", "Zr", "C", "C", "Zr", "Zr", "C", "C", "C", "C", "Zr", "Zr", "Zr", "Zr", "Zr", "Zr", "Zr", "Zr", "C", "C", "C", "C", "Zr", "Zr", "Zr", "Zr", "C", "C", "C", "C", "Zr", "Zr", "Zr", "Zr", "C", "C", "C", "C", "Zr", "Zr", "Zr", "Zr", "C", "C", "C", "C"], "cartesian_positions_angstrom": [[-3.754, 4.692, -14.237], [-1.83, 7.41, -14.22], [0.122, 2.005, -14.186], [1.976, 4.622, -14.143], [-1.828, 3.343, -14.058], [-5.687, 6.049, -14.048], [-3.768, 8.762, -13.986], [0.1, 6.029, -13.987], [-4.755, 7.367, -12.487], [-0.845, 4.658, -12.476], [-2.838, 10.179, -12.437], [1.093, 3.365, -12.438], [1.124, 7.442, -12.444], [-1.587, 7.871, -11.504], [-3.965, 4.318, -11.495], [0.06, 2.066, -11.45], [1.717, 4.009, -10.317], [-0.176, 5.522, -9.611], [-1.94, 1.389, -9.767], [-5.765, 6.8, -9.675], [-3.783, 10.826, -9.674], [-3.838, 5.462, -9.487], [-2.005, 6.885, -9.453], [-0.049, 4.042, -7.734], [-1.939, 2.646, -7.762], [1.891, 2.701, -7.668], [-3.896, 9.53, -7.686], [-3.838, 4.047, -7.64], [-1.96, 8.219, -7.581], [-1.925, 6.787, -5.74], [-5.789, 6.767, -5.761], [-1.95, 1.363, -5.785], [-3.843, 5.433, -5.757], [-0.045, 0.002, -5.765], [-0.004, 5.415, -5.794], [-3.846, 4.08, -3.846], [-3.846, 9.519, -3.846], [0.0, 4.08, -3.846], [-1.923, 8.159, -3.846], [1.923, 2.72, -3.846], [-1.923, 2.72, -3.846], [-1.923, 6.8, -1.923], [-5.77, 6.8, -1.923], [-1.923, 1.36, -1.923], [-3.846, 5.44, -1.923], [0.0, 0.0, -1.923], [0.0, 5.44, -1.923], [-3.846, 4.08, 0.0], [-3.846, 9.519, 0.0], [0.0, 4.08, 0.0], [-1.923, 8.159, 0.0], [1.923, 2.72, 0.0], [-1.923, 2.72, 0.0], [-1.923, 6.8, 1.923], [-5.77, 6.8, 1.923], [-1.923, 1.36, 1.923], [-3.846, 5.44, 1.923], [0.0, 0.0, 1.923], [0.0, 5.44, 1.923], [-3.846, 4.08, 3.846], [-3.846, 9.519, 3.846], [0.0, 4.08, 3.846], [-1.923, 8.159, 3.846], [1.923, 2.72, 3.846], [-1.923, 2.72, 3.846], [-1.946, 6.809, 5.783], [-5.727, 6.812, 5.764], [-1.939, 1.324, 5.768], [-3.831, 5.403, 5.796], [0.022, 0.038, 5.754], [-0.036, 5.426, 5.762], [-0.054, 4.0, 7.634], [1.973, 2.827, 7.624], [-1.935, 8.15, 7.718], [-3.786, 9.598, 7.683], [-3.848, 4.024, 7.718], [-1.958, 2.627, 7.718], [-5.58, 6.823, 9.417], [-0.176, 5.408, 9.468], [-2.015, 6.873, 9.686], [-7.569, 5.535, 9.637], [1.838, 6.675, 9.682], [-3.785, 5.284, 9.698], [-2.739, 9.892, 11.504], [-4.723, 7.252, 11.558], [-0.762, 4.608, 11.597], [0.952, 7.507, 11.713], [-3.919, 8.726, 12.553], [-3.899, 4.656, 12.546], [-1.912, 7.33, 12.57], [-5.836, 5.996, 12.619], [0.052, 6.024, 12.617], [0.038, 1.904, 12.69], [1.906, 4.642, 12.727], [-2.894, 5.97, 14.203], [0.96, 3.259, 14.229], [2.892, 5.994, 14.239], [-0.971, 8.714, 14.208], [-2.881, 10.062, 14.373], [-4.8, 7.328, 14.388], [-0.94, 4.702, 14.37], [0.915, 7.293, 14.404], [1.932, 4.614, 16.003], [-1.948, 7.358, 15.958], [-0.018, 1.911, 15.981], [-3.843, 4.611, 15.929], [-5.778, 5.985, 15.939], [-1.924, 3.274, 15.916], [-3.852, 8.696, 15.946], [-0.022, 5.976, 15.926], [-4.819, 7.338, 17.642], [-0.975, 4.622, 17.644], [-2.89, 10.064, 17.641], [0.953, 7.348, 17.65], [-0.97, 8.701, 17.612], [2.876, 5.983, 17.615], [-2.894, 5.984, 17.614], [0.954, 3.266, 17.616], [-3.853, 4.624, 19.239], [-0.005, 1.908, 19.275], [-1.932, 7.34, 19.239], [1.916, 4.621, 19.27], [-0.006, 5.983, 19.277], [-3.854, 8.702, 19.286], [-1.934, 3.264, 19.278], [-5.774, 5.979, 19.284], [0.948, 7.345, 20.928], [-2.885, 10.055, 20.918], [-0.943, 4.603, 20.943], [-4.842, 7.358, 20.942], [0.949, 3.259, 20.965], [-2.893, 5.978, 21.005], [2.887, 5.997, 20.973], [-0.971, 8.701, 20.971]]}}], "notes_on_the_results": {"notes": ["the search could add or remove atoms at the chemical potentials given, as if from a reservoir, and the interface energy includes what that gained; had the two crystals been their only source, with pure elements left over, the same cells would give 1.75 J/m², or less if those elements reacted in turn"]}, "run_times": ["structure search with the learned potential PET-MAD, 3 runs (96 to 147 atoms): 367 to 628 s each on 16 vCPUs (AMD EPYC).", "r²SCAN relaxation in our DFT code (134 atoms): 142 s on 16 vCPUs (AMD EPYC).", "r²SCAN single point in our DFT code (134 atoms): 196 s on 16 vCPUs (AMD EPYC)."]}